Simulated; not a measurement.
{"formula": "C10H13NOS", "space_group": "P-1", "property": "band gap under pressure", "method": {"name": "r²SCAN+rVV10, from cells of slightly less and more volume with the shape and atoms relaxed, at 0 K", "program": "dft", "known_error": "In our tests of r²SCAN on nine mostly stiff crystals without moments, the gap's dE/d ln V was on average 1.0 eV from the measured one and its dE/dP 7 meV per GPa, though a soft crystal's error per GPa can be many times that."}, "notes": ["Its molecules, chains or layers are only weakly bound to one another, so the modulus, and any slope per GPa, is rough.", "The remaining notes are on the crystal's structure and ground state.", "In a crystal of molecules, the gap in r²SCAN+rVV10 was typically 35 to 45% narrower than by G₀W₀ in our tests."], "values": {"gap_slope_with_pressure_meV_per_GPa": -130, "gap_slope_with_log_volume_eV": 1.37, "least_direct_gap_slope_with_log_volume_eV": 1.42, "hydrostatic_bulk_modulus_GPa": 10.6}, "structure": {"cell": {"a": 5.792, "b": 7.112, "c": 11.946, "alpha": 87.86, "beta": 82.83, "gamma": 82.53}, "sites": [["C", "2i", 0.0322, 0.108, 0.2492], ["C", "2i", 0.0922, 0.7899, 0.5589], ["C", "2i", 0.1149, 0.2918, 0.4365], ["C", "2i", 0.1283, 0.8844, 0.6545], ["C", "2i", 0.2189, 0.4718, 0.8655], ["C", "2i", 0.2371, 0.1942, 0.2451], ["C", "2i", 0.2186, 0.3465, 0.7668], ["C", "2i", 0.2783, 0.2861, 0.3407], ["C", "2i", 0.2715, 0.7736, 0.4566], ["C", "2i", 0.4319, 0.7283, 0.8975], ["H", "2i", 0.0019, 0.9613, 0.8253], ["H", "2i", 0.0543, 0.5647, 0.8836], ["H", "2i", 0.0729, 0.2627, 0.7834], ["H", "2i", 0.1502, 0.3626, 0.5103], ["H", "2i", 0.1973, 0.733, 0.3829], ["H", "2i", 0.1948, 0.433, 0.6906], ["H", "2i", 0.2569, 0.3913, 0.942], ["H", "2i", 0.2855, 0.9528, 0.6537], ["H", "2i", 0.343, 0.9074, 0.437], ["H", "2i", 0.3647, 0.0677, 0.0933], ["H", "2i", 0.4193, 0.6659, 0.4702], ["H", "2i", 0.3825, 0.2508, 0.7528], ["H", "2i", 0.4359, 0.3518, 0.3409], ["O", "2i", 0.4053, 0.588, 0.8331], ["N", "2i", 0.3913, 0.1737, 0.1442], ["S", "2i", 0.2665, 0.7836, 0.02]], "relaxed_in": "r²SCAN+rVV10", "starting_structure": "a measured one from the Crystallography Open Database"}, "ground_state": {"method": "r²SCAN+rVV10", "program": "dft", "energy_above_hull_meV_per_atom": 145, "band_gap_eV": 3.23, "magnetic_order": "none"}, "notes_on_the_results": {"notes": ["With 2% less and more volume (steps of 0.02 in ln V), and the shape and atoms relaxed, the pressure changes by +0.23 and −0.19 GPa, which is a bulk modulus of 10.6 GPa. Each 1% of volume changes a by 0.35%, b by 0.38% and c by 0.24%, and the angles too.", "The r²SCAN+rVV10 gap changes by −28 meV when squeezed and by +26 meV when stretched, so dE/d ln V is 1.37 eV and dE/dP is −129.6 meV per GPa.", "The least direct gap changes by −30 meV when squeezed and by +27 meV when stretched, so its dE/d ln V is 1.42 eV and its dE/dP is −135.0 meV per GPa.", "The remaining notes are on the crystal's structure and ground state.", "Its volume ends 7% smaller than in the measured structure from which it began. The calculation leaves out thermal and zero-point expansion."]}, "run_times": {"this_property": ["r²SCAN+rVV10 relaxation in a fixed cell, 11 runs (52 atoms, 96 k-points): from 16 s (2 steps) to 2.3 min (9 steps) on 16 vCPUs, summing to 14 min.", "r²SCAN+rVV10 single point with band energies, 3 runs (52 atoms, 24 k-points, bands at 39 k-points): 11 to 14 s each on 16 vCPUs (Intel Xeon), summing to 39 s.", "Together these used 3.8 vCPU-hours."]}}